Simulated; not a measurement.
{"reaction": "SiH3Ph → SiH2 + C6H6", "what": "Reductive elimination of H–Ph from phenylsilane, in the gas", "ligands": {"Ph": "phenyl"}, "about": "Each species is calculated as one uncharged molecule in vacuum, in its lowest form found, whatever its form in a real solid, liquid or vapour. Molecules are chosen to fill series, and some have never been made.", "series": ["Reductive elimination of H–Ph from MH3Ph, in the gas", "Reductive elimination of H–X from SiH3X, in the gas"], "method": {"program": "The DFT code, in Gaussian basis sets, with all electrons and scalar relativity (X2C).", "structures": "Shapes, conformers and spins were searched with the learned potential OrbMol-v2. The lowest few of each spin were then relaxed in PBE0-D3(BJ), which also gave the harmonic vibrations. That used x2c-TZVPPall on C and H, and the energies' basis on other atoms.", "energies": "Single points on those structures, each with a search for lower electronic states, in x2c-TZVPPall (quadruple zeta from K on) with added diffuse functions, and with no counterpoise correction. Open shells are unrestricted, and so is a singlet where that lowers it. Each species has the spin that is lowest in ωB97M-V, which is the main method. ωB97M(2) is a double hybrid.", "CCSD(T)": "On restricted Hartree–Fock orbitals, in x2c-TZVPPall, plus MP2's change on going to x2c-QZVPPall with added diffuse functions. Hf to Hg instead have cc-pwCVTZ-PP and cc-pwCVQZ-PP, with core potentials. The valence is correlated, with any shells just under it, and the rest is frozen. It isn't extrapolated to a complete basis.", "thermal_terms": "An ideal gas at 1 bar, of rigid rotors with PBE0-D3(BJ)'s unscaled harmonic vibrations. The entropy of modes under about 100 cm⁻¹ is damped by Grimme's formula. Only one conformer counts, so entropies and free energies of floppy molecules are rough. All the methods share these terms, and the spin–orbit shift.", "charges_and_bond_orders": "Intrinsic charges and spin populations come from the DFT code's own form of intrinsic atomic orbitals, and bond orders are Wiberg–Mayer indices in similar orbitals.", "spin_orbit_coupling": "Only degenerate radicals' first-order lowering is counted, from their PBE0 orbitals, or for a free atom from the DFT code's built-in PBE atom."}, "check_against_measurements": "This reaction counts as unchecked, as the check had too few cases like it. On 16 measured enthalpies of reductive elimination (of H2, CH4, SiH4 or a halogen, mostly from groups 13 and 14), ωB97M-V is off by a mean of 11 kJ/mol (3.7%), and passes the marks that were set beforehand.", "check_of_the_search": "Of 139 random reactions that were searched again, with 2.5 times the effort and other random starts, 0 of 263 species and 2 of 32 saddles came out over 4 kJ/mol lower. The largest fall in a barrier was 41 kJ/mol (13%). The reaction enthalpies moved by a mean of 0.1 kJ/mol (0.04%). That leaves out 1 whose repeat hadn't ended.", "products_less_reactants": {"enthalpy_at_298_K_kJ_per_mol": {"ωB97M-V": 219.4, "PBE0-D3(BJ)": 236.0, "r²SCAN-D4": 242.4, "ωB97M(2)": 226.2, "CCSD(T)": 222.9}, "agreement": "The 5 values agree on its sign. They span 23 kJ/mol, or 10% of ωB97M-V's.", "its_parts_kJ_per_mol": {"ωB97M-V electronic energy": 224.2, "spin–orbit shift": 0.0, "PBE0-D3(BJ) zero-point energy": -7.7, "heating to 298 K": 2.9}, "PBE0-D3(BJ)_entropy_at_298_K_J_per_mol_K": 131, "ωB97M-V_Gibbs_energy_at_1_bar_kJ_per_mol": {"298 K": 180, "500 K": 153, "700 K": 127}, "D3(BJ)_dispersion's_part_of_PBE0's_value_kJ_per_mol": 9.1}, "barrier": {"path": "One step, in the reactant's spin, in which a hydrogen moves from the centre to the ligand, which leaves. No other mechanism was searched, and one may be faster.", "search": "It's the lowest found in 16 tries with the learned potential OrbMol-v2, refined in PBE0-D3(BJ). Only the potential's own saddle, which lies close by, was followed downhill to both sides.", "check_against_measurements": "This reaction counts as unchecked, as the check had too few cases like it. A check on 9 measured activation energies (of β-hydride elimination from alkyls of B, Al and Ga, and of the decay of SiH4, Si2H6 and GeH4) missed its marks, as only 5 gave a saddle in PBE0. With ωB97M-V added for such saddles, 9 of the same cases give one, and ωB97M-V is off by a mean of 10 kJ/mol (6.3%), and most on Si2H6, whose saddle lies under its products. Its changes between like molecules are 83% off, and too few are clear for a verdict.", "from_the_separate_reactants_to_the_saddle_without_tunnelling": {"enthalpy_at_298_K_kJ_per_mol": {"ωB97M-V": 279.3, "PBE0-D3(BJ)": 262.8, "r²SCAN-D4": 254.2, "ωB97M(2)": 284.0, "CCSD(T)": 279.1}, "agreement": "The 5 values agree on its sign. They span 30 kJ/mol, or 11% of ωB97M-V's.", "its_parts_kJ_per_mol": {"ωB97M-V electronic energy": 287.9, "spin–orbit shift": 0.0, "PBE0-D3(BJ) zero-point energy": -8.0, "heating to 298 K": -0.6}, "PBE0-D3(BJ)_entropy_at_298_K_J_per_mol_K": -3, "ωB97M-V_Gibbs_energy_at_1_bar_kJ_per_mol": {"298 K": 280, "500 K": 280, "700 K": 280}, "D3(BJ)_dispersion's_part_of_PBE0's_value_kJ_per_mol": 0.2}, "saddle_in_PBE0-D3(BJ)": {"imaginary_wavenumber_cm⁻¹": 1028, "breaking": [{"bond": "Si–H", "length_Å": 1.556, "order": 0.57}, {"bond": "Si–C", "length_Å": 2.125, "order": 0.7}], "forming": [{"bond": "C–H", "length_Å": 1.386, "order": 0.38}], "moving_hydrogen's_intrinsic_charge_e": 0.13, "centre's_intrinsic_charge_e": 0.18, "atoms_Å": "Si 0.000 0.000 0.000; H 0.911 -0.115 1.168; H -0.266 1.437 -0.267; H -1.299 -0.843 0.156; C -1.660 -0.885 2.432; C -2.694 -0.815 3.349; C -3.796 -0.008 3.098; C -3.865 0.720 1.918; C -2.833 0.653 0.998; C -1.703 -0.119 1.266; H -0.806 -1.523 2.628; H -2.642 -1.393 4.264; H -4.605 0.045 3.816; H -4.728 1.342 1.713; H -2.896 1.217 0.074"}}, "rates": {"method": "Transition-state theory for this one path, with no tunnelling or recrossing. It's capped where the step or its reverse would outrun the collisions of hard spheres 5 Å across. It's the forward rate alone, in the high-pressure limit, so a small molecule at a reactor's pressure can be far slower, and a surface far faster. The rates aren't checked against measurements, and an error of 10 kJ/mol changes one 8-fold at 300 °C. The methods share their entropies, whose error can be tenfold too, and isn't in the spread.", "200 °C": {"log10_of_the_rate_per_s": {"ωB97M-V": -17.9, "PBE0-D3(BJ)": -16.1, "r²SCAN-D4": -15.2, "ωB97M(2)": -18.4, "CCSD(T)": -17.9}, "spread_across_methods_in_powers_of_ten": 3.3, "in_ωB97M-V": {"set_by": "the saddle", "ΔH_kJ_per_mol": 279, "log10_of_the_prefactor_of_exp(−ΔH/RT)_per_s": 12.9}}, "300 °C": {"log10_of_the_rate_per_s": {"ωB97M-V": -12.4, "PBE0-D3(BJ)": -10.9, "r²SCAN-D4": -10.1, "ωB97M(2)": -12.9, "CCSD(T)": -12.4}, "spread_across_methods_in_powers_of_ten": 2.7, "in_ωB97M-V": {"set_by": "the saddle", "ΔH_kJ_per_mol": 279, "log10_of_the_prefactor_of_exp(−ΔH/RT)_per_s": 13.0}}, "400 °C": {"log10_of_the_rate_per_s": {"ωB97M-V": -8.6, "PBE0-D3(BJ)": -7.3, "r²SCAN-D4": -6.6, "ωB97M(2)": -8.9, "CCSD(T)": -8.5}, "spread_across_methods_in_powers_of_ten": 2.3, "in_ωB97M-V": {"set_by": "the saddle", "ΔH_kJ_per_mol": 278, "log10_of_the_prefactor_of_exp(−ΔH/RT)_per_s": 13.0}}}, "species": [{"species": "SiH3Ph", "name": "phenylsilane", "formula": "C6H8Si", "spin": "singlet", "starts_relaxed": {"by the learned potential": 16, "by DFT, until clearly higher": 1}, "in_PBE0-D3(BJ)": {"bonds_to_the_centre": [{"ligand": "H", "count": 3, "distances_Å": {"Si–H": 1.487}, "bond_order": 0.96, "relaxed_force_constant_N_per_m": 281, "ligand's_intrinsic_charge_e": -0.12}, {"ligand": "Ph", "count": 1, "distances_Å": {"Si–C": 1.867}, "bond_order": 0.92, "relaxed_force_constant_N_per_m": 300, "ligand's_intrinsic_charge_e": -0.26}], "angles_degrees": {"C–Si–H": [109, 111], "H–Si–H": [108, 109]}, "centre's_charge_e": {"intrinsic": 0.63, "Bader": 2.73}, "dipole_moment_D": 0.96, "highest_filled_level_eV": -7.42, "orbital_gap_eV": 6.66, "zero_point_energy_kJ_per_mol": 303.2, "entropy_at_298_K_J_per_mol_K": 345, "strongest_harmonic_infrared_bands_[cm⁻¹,km/mol]": [[650, 94], [721, 57], [923, 291], [2211, 208], [2222, 96]], "atoms_Å": "Si 0.000 0.000 0.000; H 1.270 0.088 0.769; H -0.103 1.161 -0.922; H 0.046 -1.247 -0.809; C -1.489 -0.820 2.286; C -2.584 -0.834 3.136; C -3.679 -0.025 2.868; C -3.674 0.797 1.751; C -2.575 0.808 0.904; C -1.466 0.000 1.156; H -0.639 -1.456 2.512; H -2.583 -1.474 4.009; H -4.535 -0.034 3.531; H -4.525 1.433 1.541; H -2.581 1.458 0.036"}}, {"species": "SiH2", "name": "silylene", "formula": "H2Si", "spin": "singlet", "spins_tried": ["singlet", "triplet"], "starts_relaxed": {"by the learned potential": 14, "by DFT, until clearly higher": 6}, "in_PBE0-D3(BJ)": {"bonds_to_the_centre": [{"ligand": "H", "count": 2, "distances_Å": {"Si–H": 1.525}, "bond_order": 0.98, "relaxed_force_constant_N_per_m": 239, "ligand's_intrinsic_charge_e": -0.12}], "angles_degrees": {"H–Si–H": [91]}, "centre's_charge_e": {"intrinsic": 0.23, "Bader": 1.36}, "dipole_moment_D": 0.16, "highest_filled_level_eV": -6.89, "orbital_gap_eV": 3.77, "zero_point_energy_kJ_per_mol": 30.5, "entropy_at_298_K_J_per_mol_K": 208, "strongest_harmonic_infrared_bands_[cm⁻¹,km/mol]": [[1009, 74], [2042, 479]], "atoms_Å": "Si 0.000 0.000 0.000; H -1.239 -0.856 0.246; H 0.580 -1.053 -0.939"}}, {"species": "C6H6", "name": "benzene", "formula": "C6H6", "smiles": "c1ccccc1", "spin": "singlet"}], "run_times": ["search over shapes, conformers and spins, with the learned potential OrbMol-v2, 3 runs (3 to 15 atoms): 11 to 28 s each on 4 vCPUs (AMD EPYC).", "PBE0-D3(BJ) relaxations and vibrations, in the DFT code (15 atoms): 71 s on 8 vCPUs (AMD EPYC).", "single points in four functionals, with PBE0's charges and bond orders, in the DFT code, 2 runs (15 atoms): 69 to 72 s each on 8 vCPUs (AMD EPYC).", "PBE0-D3(BJ) relaxations and vibrations, in the DFT code, 2 runs (3 to 12 atoms): 23 to 37 s each on 4 vCPUs (AMD EPYC, Intel Xeon).", "single points in four functionals, with PBE0's charges and bond orders, in the DFT code, 2 runs (3 to 12 atoms): 11 to 59 s each on 4 vCPUs (AMD EPYC).", "CCSD(T) in a triple-zeta basis, and MP2 in a quadruple-zeta one, in the DFT code, 3 runs (12 to 15 atoms): 21 to 117 s each on 16 vCPUs (AMD EPYC, Intel Xeon).", "CCSD(T) in a triple-zeta basis, and MP2 in a quadruple-zeta one, in the DFT code (3 atoms): 5 s on 4 vCPUs (AMD EPYC).", "search for the saddle point, with the learned potential OrbMol-v2 (15 atoms): 199 s on 4 vCPUs (AMD EPYC).", "PBE0-D3(BJ) saddle search and vibrations, in the DFT code (15 atoms): 62 s on 8 vCPUs (AMD EPYC)."]}